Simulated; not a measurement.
{"material": "amorphous Ti₂Y₂O₇ on Si", "family": "amorphous insulators on silicon, germanium and other cubic channels", "design": {"channel": "Si", "host": "Ti", "guest": "Y", "share": 0.5, "nitrogen": 0}, "what": "one cell of amorphous Ti₂Y₂O₇", "formula": "Ti18Y18O63", "method": "Quenched from the melt with the learned potential PET-MAD, which also gave the vibrations, and relaxed with its cell in r²SCAN (our DFT code). The gap with vibrations is from one snapshot, so its difference from the gap at rest is noisy. A gap is at Γ. It passes over one filled level for every 20 anions, and up to as many empty ones that are spread over fewer than ten atoms. The optical permittivity is from r²SCAN in VASP.", "check_against_measurements": {"summary": "This method failed its check, against internal photoemission from one group on 12 channels and photoemission from seven groups on silicon. Between channels, a change in the insulator's conduction edge over the channel's valence edge was 0.68 eV off (root mean square), where 0.5 was allowed and predicting no change gives 0.70. A change of insulator was 0.69 eV off for electrons, against 0.64, and 0.87 for holes, against 0.92. Without silica, both were about twice as far off as predicting no change. Against internal photoemission, the conduction edges of insulators other than silica lay 0.5 eV too low on silicon, on average, and 0.5 eV too high on germanium. Barriers for holes were 0.7 eV too high on average, and Al₂O₃'s and HfO₂'s on silicon 0.9 to 2.3 eV too high. Nine of the alloy channels weren't compared, SiGe among them. The channel's gap, which the barrier for electrons subtracts, is unchecked, as are the density, the permittivity and the bonds.", "properties": {}}, "caveats": ["By our own rule, a cell is partly crystallised if its cations' strongest Bragg peak is over half a perfect crystal's. Glassy ones have 0.15 to 0.4 of it, and some lie between.", "The hybrid's gaps of these glasses can miss those of real films by about 2 eV either way. Silica's is 9.9 eV against a measured 8.9 (Afanas'ev and Stesmans, 2000)."], "quench_ps": 13.8, "partly_crystallised": false, "density_g_cm3": 4.237, "optical_permittivity_zz": 4.013, "gap_ev": {"r2scan": 3.655, "hse06": 4.876, "dielectric_dependent_pbe0": 5.637, "dielectric_dependent_pbe0_with_vibrations": 5.28}, "cations": {"Ti": {"anions_around": 5.333, "median_bond_angstrom": 1.916}, "Y": {"anions_around": 6.833, "median_bond_angstrom": 2.313}}, "largest_force_left_ev_angstrom": 0.031, "structure_from_learned_potential": {"lattice_angstrom": [[11.079, 0.0, 0.0], [0.0, 11.079, 0.0], [0.0, 0.0, 11.079]], "sites_fractional": [["O", 0.4198, 0.0999, 0.9801], ["Y", 0.8562, 0.5941, 0.743], ["O", 0.592, 0.0131, 0.2779], ["O", 0.1556, 0.1056, 0.0656], ["Y", 0.0861, 0.7234, 0.2662], ["Y", 0.1223, 0.9594, 0.7737], ["O", 0.3763, 0.2588, 0.5079], ["Y", 0.8681, 0.0636, 0.0035], ["O", 0.2788, 0.5664, 0.6026], ["O", 0.6552, 0.5204, 0.3384], ["Ti", 0.9378, 0.6996, 0.4999], ["O", 0.9371, 0.383, 0.3941], ["O", 0.7676, 0.7742, 0.8347], ["O", 0.1656, 0.0162, 0.5867], ["O", 0.015, 0.3062, 0.6273], ["Ti", 0.0593, 0.5243, 0.0245], ["Ti", 0.1604, 0.9312, 0.0819], ["Ti", 0.2481, 0.5689, 0.4261], ["O", 0.4242, 0.0438, 0.711], ["Ti", 0.4064, 0.4122, 0.5713], ["O", 0.5782, 0.0712, 0.51], ["O", 0.0681, 0.3618, 0.0882], ["Y", 0.7318, 0.8495, 0.2671], ["Ti", 0.2328, 0.877, 0.5149], ["O", 0.769, 0.3975, 0.7145], ["O", 0.0903, 0.8628, 0.425], ["O", 0.3667, 0.0488, 0.2084], ["O", 0.6618, 0.575, 0.8391], ["O", 0.2658, 0.619, 0.8268], ["Y", 0.4164, 0.8617, 0.2844], ["Y", 0.8614, 0.2157, 0.7198], ["O", 0.2376, 0.8084, 0.6666], ["Ti", 0.1912, 0.4984, 0.7447], ["O", 0.0764, 0.6171, 0.4483], ["O", 0.962, 0.2091, 0.9026], ["O", 0.688, 0.6582, 0.6257], ["O", 0.2124, 0.5792, 0.0439], ["O", 0.9854, 0.6177, 0.1379], ["O", 0.4858, 0.2784, 0.1362], ["Y", 0.3296, 0.4417, 0.1343], ["Y", 0.453, 0.1787, 0.3421], ["Ti", 0.317, 0.1647, 0.0998], ["Ti", 0.6212, 0.7433, 0.7481], ["O", 0.4074, 0.499, 0.4259], ["O", 0.1109, 0.4122, 0.8685], ["O", 0.0958, 0.167, 0.4053], ["Y", 0.357, 0.7258, 0.0018], ["O", 0.4777, 0.78, 0.6061], ["Ti", 0.5032, 0.96, 0.605], ["Y", 0.5578, 0.6318, 0.4802], ["O", 0.6552, 0.9033, 0.6864], ["O", 0.9488, 0.9159, 0.8826], ["O", 0.5533, 0.3331, 0.8672], ["O", 0.7016, 0.1747, 0.0427], ["O", 0.574, 0.7624, 0.3443], ["O", 0.2883, 0.2978, 0.9861], ["O", 0.2906, 0.7307, 0.4052], ["Y", 0.1905, 0.2167, 0.5781], ["Ti", 0.7052, 0.108, 0.4104], ["O", 0.2985, 0.3603, 0.7056], ["O", 0.2047, 0.5223, 0.2737], ["O", 0.8838, 0.7524, 0.3591], ["Ti", 0.1145, 0.2627, 0.9361], ["O", 0.7692, 0.0624, 0.8278], ["O", 0.4809, 0.8415, 0.0973], ["O", 0.2864, 0.2717, 0.2374], ["O", 0.2423, 0.8209, 0.1743], ["Ti", 0.6118, 0.45, 0.7546], ["Y", 0.7441, 0.3833, 0.457], ["O", 0.9151, 0.7846, 0.6382], ["O", 0.9381, 0.025, 0.6684], ["O", 0.8257, 0.0064, 0.3542], ["O", 0.688, 0.4366, 0.0914], ["O", 0.7554, 0.9228, 0.0791], ["Y", 0.8735, 0.7526, 0.0148], ["O", 0.8679, 0.5496, 0.5363], ["Ti", 0.8261, 0.9259, 0.7552], ["O", 0.4706, 0.579, 0.1232], ["Y", 0.3848, 0.2057, 0.822], ["O", 0.6464, 0.2468, 0.3461], ["O", 0.5733, 0.3902, 0.5793], ["O", 0.7295, 0.6862, 0.1392], ["O", 0.0499, 0.542, 0.6768], ["O", 0.1702, 0.4015, 0.4739], ["Y", 0.9835, 0.0274, 0.4707], ["Ti", 0.3641, 0.689, 0.7058], ["Y", 0.5693, 0.0102, 0.0779], ["Ti", 0.0153, 0.443, 0.5294], ["O", 0.3737, 0.9559, 0.4669], ["Ti", 0.6107, 0.3073, 0.0338], ["O", 0.4674, 0.7458, 0.8329], ["O", 0.8026, 0.1875, 0.5216], ["O", 0.1843, 0.1554, 0.8076], ["O", 0.4764, 0.5484, 0.6871], ["O", 0.2112, 0.8762, 0.9396], ["Ti", 0.6309, 0.566, 0.1795], ["O", 0.0121, 0.8788, 0.1236], ["Y", 0.098, 0.3239, 0.2907], ["O", 0.959, 0.6026, 0.9111]]}, "structure_after_r2scan": {"lattice_angstrom": [[11.098, 0.106, -0.111], [0.106, 10.935, -0.106], [-0.111, -0.106, 11.209]], "sites_fractional": [["O", 0.4185, 0.0959, 0.9802], ["Y", 0.8555, 0.5925, 0.7407], ["O", 0.5929, 0.0155, 0.2794], ["O", 0.1575, 0.1094, 0.0669], ["Y", 0.0858, 0.7289, 0.2688], ["Y", 0.1189, 0.9582, 0.7734], ["O", 0.3821, 0.2604, 0.5041], ["Y", 0.8644, 0.0617, 0.9989], ["O", 0.2778, 0.5647, 0.6039], ["O", 0.6543, 0.5215, 0.3393], ["Ti", 0.9323, 0.6937, 0.4992], ["O", 0.9376, 0.3775, 0.3921], ["O", 0.767, 0.7731, 0.8322], ["O", 0.1617, 0.0194, 0.5911], ["O", 0.0185, 0.2941, 0.62], ["Ti", 0.061, 0.5271, 0.0229], ["Ti", 0.1584, 0.9326, 0.0826], ["Ti", 0.2456, 0.5698, 0.4286], ["O", 0.422, 0.0535, 0.7035], ["Ti", 0.409, 0.4137, 0.5733], ["O", 0.5827, 0.066, 0.5106], ["O", 0.0703, 0.3658, 0.0867], ["Y", 0.7302, 0.8475, 0.2678], ["Ti", 0.2321, 0.8808, 0.5145], ["O", 0.7715, 0.3962, 0.7162], ["O", 0.0958, 0.8765, 0.4172], ["O", 0.3702, 0.0507, 0.2072], ["O", 0.6629, 0.5767, 0.84], ["O", 0.2655, 0.62, 0.8265], ["Y", 0.4141, 0.8652, 0.2858], ["Y", 0.864, 0.2125, 0.7201], ["O", 0.2339, 0.8096, 0.6658], ["Ti", 0.192, 0.4953, 0.7457], ["O", 0.0766, 0.6245, 0.452], ["O", 0.9622, 0.2064, 0.9032], ["O", 0.682, 0.652, 0.6267], ["O", 0.2147, 0.5817, 0.0436], ["O", 0.9872, 0.6247, 0.1342], ["O", 0.488, 0.2787, 0.1359], ["Y", 0.3289, 0.4452, 0.1377], ["Y", 0.4557, 0.1869, 0.3364], ["Ti", 0.3177, 0.1657, 0.0984], ["Ti", 0.6167, 0.7406, 0.749], ["O", 0.4056, 0.4979, 0.4281], ["O", 0.1146, 0.4106, 0.8671], ["O", 0.1047, 0.1655, 0.3983], ["Y", 0.3573, 0.7264, 0.0025], ["O", 0.4722, 0.7791, 0.6094], ["Ti", 0.5028, 0.9613, 0.6037], ["Y", 0.5529, 0.6341, 0.4782], ["O", 0.6504, 0.9012, 0.6883], ["O", 0.9461, 0.9124, 0.8792], ["O", 0.5534, 0.3347, 0.869], ["O", 0.6981, 0.1711, 0.0397], ["O", 0.5747, 0.7698, 0.3523], ["O", 0.2896, 0.3001, 0.9896], ["O", 0.2912, 0.7311, 0.4069], ["Y", 0.2029, 0.2129, 0.5695], ["Ti", 0.7041, 0.1052, 0.4105], ["O", 0.3001, 0.3566, 0.7032], ["O", 0.2004, 0.525, 0.2757], ["O", 0.8857, 0.7518, 0.3582], ["Ti", 0.1146, 0.2603, 0.9359], ["O", 0.7695, 0.0644, 0.8223], ["O", 0.4817, 0.8393, 0.1029], ["O", 0.2892, 0.2758, 0.2368], ["O", 0.2414, 0.8216, 0.1748], ["Ti", 0.6133, 0.4488, 0.7561], ["Y", 0.7451, 0.3829, 0.4587], ["O", 0.9087, 0.7795, 0.6374], ["O", 0.9375, 0.0201, 0.6682], ["O", 0.8269, 0.0048, 0.3553], ["O", 0.6948, 0.4312, 0.0939], ["O", 0.7548, 0.922, 0.0799], ["Y", 0.8692, 0.7518, 0.0145], ["O", 0.8669, 0.5438, 0.5356], ["Ti", 0.8255, 0.9219, 0.7517], ["O", 0.4738, 0.5761, 0.1242], ["Y", 0.385, 0.2077, 0.8278], ["O", 0.647, 0.2479, 0.3477], ["O", 0.5765, 0.3938, 0.5798], ["O", 0.7294, 0.6832, 0.1409], ["O", 0.0493, 0.536, 0.6752], ["O", 0.1695, 0.401, 0.4719], ["Y", 0.9832, 0.0397, 0.4718], ["Ti", 0.3604, 0.6907, 0.7083], ["Y", 0.568, 0.0094, 0.0817], ["Ti", 0.0162, 0.4331, 0.5294], ["O", 0.3709, 0.9588, 0.4689], ["Ti", 0.6092, 0.3072, 0.0334], ["O", 0.4648, 0.7489, 0.8347], ["O", 0.8052, 0.1866, 0.5213], ["O", 0.1863, 0.1534, 0.8152], ["O", 0.4745, 0.5469, 0.6943], ["O", 0.2086, 0.8764, 0.9413], ["Ti", 0.634, 0.5619, 0.1806], ["O", 0.0096, 0.8859, 0.1184], ["Y", 0.0987, 0.3247, 0.287], ["O", 0.9583, 0.6007, 0.9093]]}, "run_times": ["r²SCAN and HSE06 on the channel's crystal in our DFT code (8 atoms): 26 s on 16 vCPUs (Intel Xeon).", "melt, quench and vibrations of the glass with PET-MAD, 6 runs (99 atoms): 2,020 to 2,360 s each on 4 vCPUs (AMD EPYC).", "r²SCAN relaxation of the glass in our DFT code, 6 runs (99 atoms): 101 to 805 s each on 16 vCPUs (AMD EPYC, Intel Xeon).", "levels of the glass in our DFT code, once with HSE06 and twice with dielectric-dependent PBE0, 6 runs (99 atoms): 215 to 1,195 s each on 16 vCPUs (AMD EPYC, Intel Xeon).", "melt and quench of the insulator on the channel with PET-MAD, 10 runs (214 atoms): 1,303 to 2,255 s each on 16 vCPUs (AMD EPYC).", "r²SCAN relaxation of the stack in our DFT code, 10 runs (214 atoms): 120 to 254 s each on 16 vCPUs (AMD EPYC, Intel Xeon)."]}